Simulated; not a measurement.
{"formula": "HfS2", "space_group": "Fd-3m", "property": "point defect", "of": {"defect": "Al on Hf's site"}, "method": {"name": "DD-RSH-CAM supercell at one k-point, with the atoms held where r²SCAN left them after a search in PBEsol, and corrected for its size", "program": "VASP 6.6.1, with our DFT code for the band gap and the permittivities, and pydefect 0.10.1 for the correction", "known_error": "Four deep acceptors' levels were 0.4 to 1.2 eV deeper than measured."}, "notes": ["Charges from +1 to −1 were calculated, in a supercell of 48 atoms whose images lie 10.4 Å apart. There, at one mean-value k-point, away from Γ, VASP relaxed eight defect structures with PBEsol, and then, with r²SCAN, the best at each charge that the defect held. A relaxation stops, often at its first step in the second functional, once it is predicted to gain under 4 meV more in the first or 8 meV in the second, and that gain is counted. One that runs out of steps may have up to 50 meV left. The size correction (after Kumagai and Oba) uses a static permittivity of 34.", "This Al has no valence electron left to give once the defect's charge is −1, so at +1 the further holes are on the host's atoms. Only the nearest neighbours are listed, so longer bonds may be left out."], "values": {"host_band_gap_eV": 1.67, "stable_charges": [1, -1], "transition_levels": [{"charges": "+1/-1", "above_valence_band_eV": 0.63, "below_conduction_band_eV": 1.04}]}, "structure": {"origin_choice": 2, "cell": {"a": 10.359}, "sites": [["Hf", "16c", 0, 0, 0], ["S", "32e", 0.246, 0.246, 0.246]], "relaxed_in": "r²SCAN", "starting_structure": "a calculated one from the Alexandria database"}, "ground_state": {"method": "r²SCAN", "program": "our DFT code", "energy_above_hull_meV_per_atom": 9, "magnetic_order": "none"}, "notes_on_the_results": {"notes": ["VASP then ran DD-RSH-CAM on three of the defect's structures and on the perfect cell, with the atoms held. Those are the states that were stable in r²SCAN or might become so, and the hybrid hasn't tested any other charge. The valence-band top is the perfect cell's highest level, moved by r²SCAN's step from its k-point to the true top, and the gap of 1.7 eV is DD-RSH-CAM's by our DFT code. These values leave out spin–orbit coupling, which narrows the ground state's gap by 0.05 eV. DD-RSH-CAM's share of exact exchange falls from 100% at short range to 14% at long range, which is the inverse of the crystal's electronic permittivity, and is half way between at 0.4 Å. Where a band edge is made of d levels whose shell isn't full, DD-RSH-CAM's gap can be far too wide: by 1 to 3 eV in the monoxides from MnO to NiO (Liu et al., 2020, J. Phys.: Condens. Matter 32, 015502). In our tests it is 0.7 eV too wide in TiO₂, whose shell is empty, and in LiCoO₂, whose cobalt has no moment, it is 6.5 eV where HSE06 gives 4.2.", "As the Fermi level rises through the gap, the defect's charge goes from +1 to −1. (+1/−1) lies 0.63 eV above the valence-band top and 1.04 eV below the conduction-band bottom. It takes more than one electron at once (negative U), and there the charge 0 lies 0.38 eV higher.", "Counting from the valence-band top, the study from r²SCAN's energies, in HSE06's gap of 1.4 eV, has (+1/−1) at 0.31 eV. That puts (+1/−1) 1.12 eV below HSE06's conduction-band bottom.", "At a charge of −1, it has 6 S at 2.46 to 2.50 Å, where Hf had 6 S at 2.55 Å. At a charge of +1, it has 6 S at 2.29 to 2.51 Å, where Hf had 6 S at 2.55 Å, and lies 0.5 Å off the site, and two S have formed a bond of 2.17 Å.", "The remaining notes are on the crystal's structure and ground state.", "The crystal lies 9 meV per atom above another structure of this formula, one from the Materials Project in space group P-3m1.", "At its size, the gap in r²SCAN is typically 20 to 40% too narrow, by our tests, and can be under half the real one."]}, "run_times": {"this_property": ["Our DFT code, r²SCAN DFPT permittivity and Born charges with their ground state (12 atoms, 5×5×5 k-mesh, further k-points of its own for the field's response): 22 s on 16 vCPUs (AMD EPYC).", "Our DFT code, RPA@r²SCAN dielectric matrix at one q-point with its ground state (12 atoms, 4 k-points, 1,159 empty bands, 150 eV screening cutoff): 27 s on 16 vCPUs (AMD EPYC).", "Our DFT code, DD-RSH-CAM single point (12 atoms, 4×4×4 k-mesh): 45 s on 16 vCPUs (AMD EPYC).", "Our DFT code, HSE06 single point (12 atoms, 4×4×4 k-mesh): 33 s on 16 vCPUs (AMD EPYC).", "Our DFT code, r²SCAN single point with band energies (12 atoms, 4×4×4 k-mesh, bands at 4 k-points): 11 s on 4 vCPUs (AMD EPYC).", "Our DFT code, r²SCAN DFPT Γ-point phonons, permittivity and Born charges with their ground state (12 atoms, 5×5×5 k-mesh, further k-points of its own for the field's response): 56 s on 16 vCPUs (AMD EPYC).", "pydefect, finite-size charge corrections, 14 runs: 2 to 4 s each on 4 vCPUs, summing to 38 s.", "Its runs, timed or not, include those on the perfect crystal, and the semilocal search for the defect's structures."]}}